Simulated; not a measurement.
{"formula": "Cs6H5Br", "space_group": "C2/m", "property": "orbital make-up of the electronic states", "method": {"name": "r²SCAN+rVV10, with Löwdin's projections of the states", "program": "our DFT code", "known_error": "In our tests on 61 crystals, our DFT code and VASP agreed within 0.05 eV on a centre and 1 point on a share nine times in ten, but another choice of orbitals often changes a share by 10 to 60% of itself, and typically moves a centre by 0.1 eV, or by 0.3 for an early metal's d and 0.7 for a metal's p."}, "notes": ["Our DFT code projects the states on free atoms' orbitals, made orthogonal by Löwdin's method, and our own script averages over energy, so counts and shares are approximate.", "A shell's centre is the mean energy of the middle 80% of its filled states, over all its element's atoms, and its marks are the means around their 10% and 90% points. Its count includes its share of the bonds, so a formally empty shell has one too.", "Energies are from the valence-band top, and states are counted down to −12 eV, or −17 for Cs 5p and Br 4p. A shell may have gaps between its marks, so its centre is a mean and needn't be a level. Weight in a distant band can pull a mark far out, and the centre too.", "The shares of the highest filled and the lowest empty state are means over any states that are degenerate with them. Those within 0.3 eV can differ, since a flatter band nearby can outweigh that state.", "The empty d shell of Cs isn't projected on, so the other atoms' shares take in part of that weight.", "These states are calculated without spin–orbit coupling, which would split Br 4p and Cs 5p.", "The remaining notes are on the crystal's structure and ground state.", "The gap in r²SCAN+rVV10 is typically 20 to 30% too narrow, by our tests."], "caution": "Some of these results are doubtful; see the notes after them.", "values": {"filled_shells": {"Cs 5p": {"electrons_per_atom": 6.0, "centre_eV": -8.29, "lower_mark_eV": -8.7, "upper_mark_eV": -8.0}, "H 1s": {"electrons_per_atom": 1.6, "centre_eV": -0.43, "lower_mark_eV": -0.9, "upper_mark_eV": -0.2}, "Br 4p": {"electrons_per_atom": 5.8, "centre_eV": -2.5, "lower_mark_eV": -2.7, "upper_mark_eV": -2.5}}, "shares_within_0.3_eV_of_the_valence_band_top_percent": {"H 1s": 85, "Br 4p": 1, "the rest": 14}, "shares_within_0.3_eV_of_the_conduction_band_bottom_percent": {"H 1s": 2, "Br 4p": 1, "the rest": 97}, "shares_of_the_highest_filled_state_percent": {"H 1s": 92, "the rest": 8}, "shares_of_the_lowest_empty_state_percent": {"Br 4p": 3, "the rest": 97}}, "structure": {"cell": {"a": 7.977, "b": 13.787, "c": 7.945, "beta": 109.69}, "sites": [["Cs", "4i", 0.2328, 0, 0.7708], ["Cs", "8j", 0.2296, 0.1806, 0.2404], ["H", "2a", 0, 0, 0], ["H", "4g", 0, 0.3388, 0], ["H", "4h", 0, 0.1688, 0.5], ["Br", "2d", 0, 0.5, 0.5]], "relaxed_in": "r²SCAN+rVV10", "starting_structure": "a calculated one from the Alexandria database"}, "ground_state": {"method": "r²SCAN+rVV10", "program": "our DFT code", "energy_above_hull_meV_per_atom": 30, "magnetic_order": "none"}, "notes_on_the_results": {"notes": ["The highest energy at which Cs 5p holds most of the states is −7.95 eV, and the next band begins 5.35 eV above that.", "The rest of the states lies in shells that aren't named, such as most elements' outer s, or in no orbital, as between the atoms. At the conduction-band bottom it is so large that the named shells are a poor description. Most metals' empty p shells aren't projected on, so their neighbours' counts and shares take in part of that weight."]}, "run_times": {"this_property": ["Our DFT code, r²SCAN+rVV10 single point with density of states (12 atoms, 4×4×4 k-mesh, 648-point k-mesh for the density of states): 34 s on 16 vCPUs (Intel Xeon)."]}}